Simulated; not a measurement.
{"formula": "MgRh2O4", "space_group": "Fd-3m", "property": "surface energy and band edges", "of": {"face": "(1 1 1)", "terminations": ["Rh, with Mg at 0.62 Å beneath it as cut", "Mg, with 3 O at 0.67 Å beneath it as cut"]}, "method": {"name": "r²SCAN on a slab", "program": "dft"}, "notes": ["The cut breaks 9.5 Rh–O (2.05 Å) and 6.3 Mg–O (2.00 Å) bonds per nm², for the two new faces together.", "The slab's two sides differ, so its energy and stress are their means, and any pair of numbers is in the order of the terminations.", "The slab is bare and stoichiometric. A learned potential (PET-OMat) chose its cut.", "The remaining notes are on the crystal's structure and ground state.", "In our tests on compounds of Rh, Ir, Pd, Pt or Au with oxygen or a halogen, the gap in r²SCAN was typically 30 to 50% narrower than HSE06's, which may itself be too wide."], "caution": "Some of these results are doubtful; see the notes after them.", "values": {"mean_surface_energy_J_per_m2": null, "ionisation_energy_eV": null, "electron_affinity_eV": null}, "structure": {"origin_choice": 2, "cell": {"a": 8.548}, "sites": [["Mg", "8a", 0.125, 0.125, 0.125], ["Rh", "16d", 0.5, 0.5, 0.5], ["O", "32e", 0.26, 0.26, 0.26]], "relaxed_in": "r²SCAN", "starting_structure": "a measured one from the Crystallography Open Database", "slab": {"atoms": 70, "thickness_A": 24.7, "surface_cell": {"a": 6.04, "b": 6.04, "gamma": 120.0}}}, "ground_state": {"method": "r²SCAN", "program": "dft", "energy_above_hull_meV_per_atom": 0, "magnetic_order": "none"}, "notes_on_the_results": {"notes": ["As cut, the slab has an electric field inside, from a polar cut or from charge that passes between its sides, and it wasn't relaxed. Another termination of this face needn't have one. Such a field tilts a slab's levels, and makes its energy depend on its thickness. So its figures are unreliable, and none is given as a value.", "The remaining notes are on the crystal's structure and ground state.", "Learned potentials relaxed some other structures of this formula and put them higher, and DFT didn't calculate them, so one may still be lower."], "on_the_method": {"known_error": "None applies, since it gives no value."}}, "run_times": {"this_property": ["The learned potential PET-OMat, first guess at the structure, which DFT may not use (14 atoms): 10 s on 4 vCPUs (AMD EPYC).", "The learned potential PET-OMat, screening and relaxations of candidate slabs, 3 runs (at most 128 atoms): from 2.5 min (1 face) to 9.7 min (8 faces) on 16 vCPUs (AMD EPYC), summing to 15 min.", "r²SCAN single point, 19 runs: from 22 s (70 atoms, 16 k-points, cell with vacuum) to 7.9 min (140 atoms, 45 k-points, cell with vacuum) on 16 vCPUs (AMD EPYC), summing to 35 min.", "r²SCAN single point, 9 runs: from 12 s (14 atoms, 80 k-points) to 81 s (14 atoms, 1,296 k-points) on 4 vCPUs (AMD EPYC), summing to 6.1 min.", "r²SCAN relaxation in a fixed cell, 9 runs (cell with vacuum): from 59 s (56 atoms, 6 k-points, 9 steps) to 3.6 min (140 atoms, 9 k-points, 4 steps) on 16 vCPUs, summing to 18 min.", "r²SCAN single point with band energies, 4 runs (cell with vacuum): from 1.7 min (84 atoms, 20 k-points, bands at 16 k-points) to 6.1 min (140 atoms, 54 k-points, bands at 14 k-points) on 16 vCPUs (AMD EPYC), summing to 19 min.", "r²SCAN single point with band energies (14 atoms, 4×4×4 k-mesh, bands at 1 k-point): 8 s on 4 vCPUs (AMD EPYC).", "HSE06 single point (14 atoms, 4×4×4 k-mesh): 8 s on 16 vCPUs (AMD EPYC).", "HSE06 single point, 3 runs (84 atoms, cell with vacuum): from 28 min (4 k-points) to 85 min (8 k-points) on 32 vCPUs (AMD EPYC), summing to 2.4 h.", "HSE06 single point (56 atoms, 6 k-points, cell with vacuum): 19 min on 16 vCPUs (AMD EPYC).", "Together these used 104 vCPU-hours.", "These runs were for 6 cuts of its faces together."]}}